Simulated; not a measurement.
{"formula": "KVOF3", "space_group": "Pnma", "property": "phonon spectrum", "method": {"name": "harmonic phonons by finite displacements in r²SCAN+U", "program": "The DFT code for the forces and phonopy 4.13 for the interpolation, with our own scripts for the force constants and sums", "known_error": "In our tests of r²SCAN on magnetic insulators, mostly with a U, the highest optical frequency at Γ, without any longitudinal shift, was typically 1% from the measured one and at worst 35% (17 crystals), and the entropy, which lacks the spins' part, up to 22% too low (4)."}, "notes": ["The force constants are from frozen waves at 8 distinct wavevectors, on a superlattice that is at least 14 Å across.", "The LO–TO splitting is from Born charges and ε∞ found by perturbation theory with PBEsol+U, on the crystal as relaxed in PBEsol+U, with a U of 2.4 eV on V, so the longitudinal modes and the highest frequency are less sure than the rest.", "The optical frequencies at Γ are without the shift of the longitudinal modes.", "The sums over the modes are given whether or not the crystal survives to each temperature, and leave out anharmonicity, thermal expansion and the spins' part.", "An instability between the calculated wavevectors could be missed, as could a weak one to a uniform strain.", "The Debye temperature is that of a Debye spectrum with the same mean frequency, and can lie far from the usual one, which rests on the sound waves.", "The dispersion's lines are in the reciprocal axes of the conventional cell, and run from Γ up to the wave that doubles the primitive cell. A point with * is interpolated, which is least sure for the lowest branches, and can make a real mode imaginary. At ζ = 0 the longitudinal modes have their shift for that direction. Only the lowest and the highest modes are listed, and … stands for the rest.", "Wavevectors q are in the reciprocal axes of the conventional cell.", "The remaining notes are on the crystal's structure and ground state.", "In our tests on five chlorides and bromides, the gap in r²SCAN with a U was up to 1.5 eV too narrow. We have tested no fluoride, whose gap may be several eV too narrow.", "r²SCAN+U can choose the wrong magnetic order, or give one to a crystal that really has none.", "A U can give moments to a compound with one d electron that really has none, as it does the metal SrVO₃, and VO₂, whose ions really pair."], "values": {"has_imaginary_modes": false, "highest_frequency_cm-1": 1064, "optical_frequencies_at_gamma_cm-1": [37, 56, 68, 70, 79, 83, 84, 85, 87, 89, 93, 94, 96, 98, 104, 105, 105, 106, 106, 110, 111, 112, 112, 113, 115, 118, 120, 122, 126, 126, 130, 132, 133, 134, 136, 136, 137, 139, 147, 148, 148, 149, 152, 155, 157, 160, 162, 163, 166, 168, 170, 175, 175, 182, 184, 184, 188, 190, 191, 197, 198, 203, 205, 205, 211, 212, 213, 218, 220, 222, 224, 224, 237, 251, 253, 253, 256, 256, 257, 270, 274, 274, 277, 278, 279, 282, 282, 287, 291, 296, 297, 302, 308, 316, 319, 322, 322, 330, 334, 336, 339, 342, 344, 357, 359, 415, 419, 429, 430, 442, 451, 455, 457, 466, 467, 473, 473, 483, 486, 498, 507, 529, 531, 532, 536, 565, 567, 571, 574, 580, 580, 583, 592, 1003, 1010, 1015, 1017, 1018, 1032, 1038, 1061], "highest_longitudinal_frequency_at_gamma_cm-1": 1064, "frequencies_at_zone_boundary_cm-1": {"q = (0, 0, 1/2)": [25, 25, 32, 32, 49, 49, 81, 81, 82, 82, 84, 84, 91, 91, 96, 96, 100, 100, 104, 104, 107, 107, 109, 109, 113, 113, 114, 114, 119, 119, 125, 125, 130, 130, 131, 131, 138, 138, 142, 142, 145, 145, 147, 147, 154, 154, 157, 157, 160, 160, 166, 166, 172, 172, 172, 172, 183, 183, 187, 187, 189, 189, 198, 198, 204, 204, 207, 207, 212, 212, 220, 220, 221, 221, 234, 234, 252, 252, 257, 257, 257, 257, 271, 271, 277, 277, 278, 278, 284, 284, 290, 290, 297, 297, 307, 307, 318, 318, 324, 324, 332, 332, 340, 340, 346, 346, 358, 358, 417, 417, 430, 430, 448, 448, 456, 456, 466, 466, 473, 473, 485, 485, 510, 510, 530, 530, 534, 534, 566, 566, 573, 573, 580, 580, 588, 588, 1006, 1006, 1018, 1018, 1035, 1035, 1064, 1064], "q = (1/2, 0, 1/2)": [50, 50, 56, 56, 59, 59, 70, 70, 73, 73, 84, 84, 92, 92, 93, 93, 98, 98, 104, 104, 109, 109, 109, 109, 118, 118, 119, 119, 119, 119, 122, 122, 128, 128, 132, 132, 140, 140, 141, 141, 143, 143, 143, 143, 146, 146, 152, 152, 161, 161, 164, 164, 166, 166, 180, 180, 183, 183, 184, 184, 190, 190, 199, 199, 205, 205, 211, 211, 215, 215, 220, 220, 223, 223, 228, 228, 252, 252, 253, 253, 255, 255, 274, 274, 276, 276, 277, 277, 284, 284, 293, 293, 293, 293, 307, 307, 317, 317, 326, 326, 331, 331, 331, 331, 340, 340, 357, 357, 418, 418, 430, 430, 442, 442, 450, 450, 466, 466, 473, 473, 486, 486, 508, 508, 527, 527, 546, 546, 575, 575, 580, 580, 589, 589, 620, 620, 1007, 1007, 1016, 1016, 1029, 1029, 1037, 1037], "q = (1/2, 0, 0)": [53, 53, 56, 56, 57, 57, 70, 70, 72, 72, 84, 84, 89, 89, 91, 91, 101, 101, 105, 105, 108, 108, 113, 113, 117, 117, 118, 118, 119, 119, 122, 122, 124, 124, 130, 130, 139, 139, 140, 140, 146, 146, 148, 148, 151, 151, 152, 152, 158, 158, 162, 162, 166, 166, 180, 180, 182, 182, 186, 186, 190, 190, 199, 199, 205, 205, 210, 210, 216, 216, 221, 221, 224, 224, 226, 226, 252, 252, 253, 253, 255, 255, 274, 274, 276, 276, 277, 277, 284, 284, 292, 292, 294, 294, 309, 309, 315, 315, 327, 327, 328, 328, 333, 333, 340, 340, 357, 357, 418, 418, 430, 430, 442, 442, 450, 450, 466, 466, 473, 473, 486, 486, 509, 509, 527, 527, 546, 546, 575, 575, 580, 580, 585, 585, 630, 630, 1006, 1006, 1017, 1017, 1022, 1022, 1041, 1041], "q = (0, 1/2, 1/2)": [57, 57, 66, 66, 66, 66, 67, 67, 89, 89, 89, 89, 94, 94, 99, 99, 103, 103, 111, 111, 112, 112, 114, 114, 114, 114, 117, 117, 122, 122, 125, 125, 129, 129, 131, 131, 133, 133, 136, 136, 143, 143, 144, 144, 150, 150, 152, 152, 159, 159, 163, 163, 168, 168, 175, 175, 192, 192, 192, 192, 193, 193, 194, 194, 194, 194, 197, 197, 211, 211, 213, 213, 230, 230, 232, 232, 253, 253, 261, 261, 262, 262, 264, 264, 279, 279, 279, 279, 294, 294, 301, 301, 316, 316, 316, 316, 322, 322, 326, 326, 345, 345, 347, 347, 351, 351, 355, 355, 377, 377, 380, 380, 446, 446, 447, 447, 473, 473, 473, 473, 514, 514, 536, 536, 540, 540, 540, 540, 569, 569, 579, 579, 587, 587, 599, 599, 1014, 1014, 1022, 1022, 1030, 1030, 1030, 1030], "q = (0, 1/2, 0)": [57, 57, 60, 60, 67, 67, 72, 72, 87, 87, 91, 91, 92, 92, 100, 100, 106, 106, 108, 108, 109, 109, 113, 113, 119, 119, 120, 120, 121, 121, 123, 123, 128, 128, 129, 129, 135, 135, 135, 135, 143, 143, 145, 145, 149, 149, 150, 150, 162, 162, 163, 163, 168, 168, 177, 177, 192, 192, 192, 192, 192, 192, 193, 193, 196, 196, 198, 198, 209, 209, 215, 215, 229, 229, 233, 233, 253, 253, 260, 260, 262, 262, 264, 264, 278, 278, 280, 280, 292, 292, 304, 304, 314, 314, 317, 317, 320, 320, 327, 327, 346, 346, 346, 346, 352, 352, 354, 354, 374, 374, 382, 382, 446, 446, 446, 446, 472, 472, 475, 475, 514, 514, 537, 537, 538, 538, 542, 542, 573, 573, 573, 573, 588, 588, 603, 603, 1009, 1009, 1019, 1019, 1028, 1028, 1036, 1036], "q = (1/2, 1/2, 1/2)": [59, 59, 59, 59, 68, 68, 68, 68, 77, 77, 77, 77, 93, 93, 93, 93, 106, 106, 106, 106, 112, 112, 112, 112, 119, 119, 119, 119, 124, 124, 124, 124, 132, 132, 132, 132, 140, 140, 140, 140, 150, 150, 150, 150, 154, 154, 154, 154, 160, 160, 160, 160, 172, 172, 172, 172, 188, 188, 188, 188, 192, 192, 192, 192, 198, 198, 198, 198, 212, 212, 212, 212, 235, 235, 235, 235, 251, 251, 251, 251, 262, 262, 262, 262, 276, 276, 276, 276, 302, 302, 302, 302, 317, 317, 317, 317, 322, 322, 322, 322, 345, 345, 345, 345, 353, 353, 353, 353, 374, 374, 374, 374, 444, 444, 444, 444, 464, 464, 464, 464, 516, 516, 516, 516, 550, 550, 550, 550, 591, 591, 591, 591, 597, 597, 597, 597, 1016, 1016, 1016, 1016, 1027, 1027, 1027, 1027], "q = (1/2, 1/2, 0)": [62, 62, 62, 62, 70, 70, 70, 70, 72, 72, 72, 72, 93, 93, 93, 93, 110, 110, 110, 110, 115, 115, 115, 115, 116, 116, 116, 116, 122, 122, 122, 122, 130, 130, 130, 130, 137, 137, 137, 137, 152, 152, 152, 152, 154, 154, 154, 154, 160, 160, 160, 160, 173, 173, 173, 173, 188, 188, 188, 188, 192, 192, 192, 192, 197, 197, 197, 197, 211, 211, 211, 211, 235, 235, 235, 235, 251, 251, 251, 251, 262, 262, 262, 262, 276, 276, 276, 276, 302, 302, 302, 302, 316, 316, 316, 316, 322, 322, 322, 322, 345, 345, 345, 345, 353, 353, 353, 353, 374, 374, 374, 374, 444, 444, 444, 444, 464, 464, 464, 464, 516, 516, 516, 516, 550, 550, 550, 550, 587, 587, 587, 587, 602, 602, 602, 602, 1014, 1014, 1014, 1014, 1029, 1029, 1029, 1029]}, "dispersion_cm-1": {"(ζ, 0, 0)": {"ζ = 0": [0, 0, 0, 37, 56, 68, 71, 79, 83, 84, 85, 87, 89, 93, 94, 96, 98, "…", 1017, 1018, 1032, 1038, 1061], "ζ = 1/4*": [25, 31, 46, 51, 61, 65, 71, 75, 76, 78, 82, 86, 90, 90, 91, "…", 1017, 1018, 1030, 1037, 1053], "ζ = 1/2": [53, 53, 56, 56, 57, 57, 71, 71, 72, 72, 84, 84, 89, 89, 91, 91, 101, 101, 105, 105, 108, 108, 113, 113, 117, 117, 119, 119, 119, 119, "…", 630, 630, 1006, 1006, 1017, 1017, 1022, 1022, 1041, 1041]}, "(0, ζ, 0)": {"ζ = 0": [0, 0, 0, 37, 56, 68, 70, 79, 83, 84, 85, 87, 89, 93, 94, 96, 98, "…", 1017, 1018, 1032, 1038, 1061], "ζ = 1/4*": [29, 31, 49, 62, 64, 76, 80, 81, 84, 86, 86, 87, 90, 94, 96, 97, "…", 1018, 1023, 1030, 1034, 1052], "ζ = 1/2": [57, 57, 60, 60, 67, 67, 72, 72, 87, 87, 91, 91, 92, 92, 100, 100, 106, 106, 108, 108, 109, 109, 113, 113, 119, 119, 120, 120, 121, 121, "…", 603, 603, 1009, 1009, 1019, 1019, 1028, 1028, 1036, 1036]}, "(0, 0, ζ)": {"ζ = 0": [0, 0, 0, 37, 56, 68, 70, 79, 83, 84, 85, 87, 92, 93, 94, 96, 98, "…", 1018, 1032, 1038, 1061, 1064], "ζ = 1/4*": [13, 16, 26, 34, 47, 65, 75, 80, 82, 84, 85, 86, 91, 94, 94, "…", 1018, 1033, 1037, 1062, 1064], "ζ = 1/2": [25, 25, 32, 32, 49, 49, 81, 81, 82, 82, 83, 83, 91, 91, 96, 96, 100, 100, 104, 104, 107, 107, 109, 109, 113, 113, 114, 114, 119, 119, "…", 588, 588, 1006, 1006, 1018, 1018, 1035, 1035, 1064, 1064]}}, "density_of_states": {"bin_width_cm-1": 100, "percent_of_modes": [12, 34, 18, 13, 8, 10, 1, 0, 0, 0, 6]}, "mean_frequency_cm-1": 296, "mean_frequency_by_element_cm-1": {"K": 125, "V": 351, "O": 411, "F": 297}, "debye_temperature_of_the_mean_frequency_K": 569, "widest_gap_cm-1": 360, "branch_groups": [{"branches": 76, "range_cm-1": [0, 237], "kinetic_energy_percent": {"F": 41, "K": 31, "O": 15, "V": 13}}, {"branches": 52, "range_cm-1": [247, 554], "kinetic_energy_percent": {"F": 67, "V": 20, "O": 13}}, {"branches": 8, "range_cm-1": [565, 643], "kinetic_energy_percent": {"F": 72, "V": 27}}, {"branches": 8, "range_cm-1": [1003, 1064], "kinetic_energy_percent": {"O": 76, "V": 24}}], "zero_point_energy_meV_per_atom": 55.1, "vibrational_free_energy_meV_per_atom": {"50 K": 55, "100 K": 52, "200 K": 39, "298 K": 17, "600 K": -88, "1000 K": -284}, "vibrational_entropy_J_per_K_mol_atoms": {"50 K": 2.1, "100 K": 7.5, "200 K": 17.5, "298 K": 25.1, "600 K": 40.7, "1000 K": 52.9}, "isochoric_heat_capacity_J_per_K_mol_atoms": {"50 K": 4.7, "100 K": 11.0, "200 K": 17.7, "298 K": 20.5, "600 K": 23.5, "1000 K": 24.4}, "isochoric_specific_heat_at_298_K_J_per_g_K": 0.756, "mean_on_site_force_constant_N_per_m": {"K": 40, "V": 569, "O": 285, "F": 126}, "rms_displacement_along_one_axis_at_298_K_Å": {"K": 0.129, "V": 0.093, "O": 0.145, "F": 0.123}, "rms_displacement_along_one_axis_at_0_K_Å": {"K": 0.062, "V": 0.042, "O": 0.073, "F": 0.065}, "rms_displacement_by_axis_at_298_K_Å": {"K": {"a": 0.126, "b": 0.119, "c": 0.141}, "V": {"a": 0.1, "b": 0.078, "c": 0.099}, "O": {"a": 0.181, "b": 0.139, "c": 0.104}, "F": {"a": 0.114, "b": 0.109, "c": 0.142}}}, "structure": {"cell": {"a": 7.185, "b": 7.531, "c": 13.127}, "sites": [["K", "4c", 0.0895, 0.25, 0.1036], ["K", "4c", 0.3259, 0.25, 0.6419], ["V", "8d", 0.135, 0.0038, 0.3953], ["O", "8d", 0.1217, 0.038, 0.2755], ["F", "4c", 0.2, 0.25, 0.4385], ["F", "4c", 0.4304, 0.25, 0.8911], ["F", "8d", 0.1159, 0.0541, 0.9185], ["F", "8d", 0.1229, 0.5372, 0.5615]], "relaxed_in": "r²SCAN+U (U = 1 eV on V)", "starting_structure": "a calculated one from the Materials Project"}, "ground_state": {"method": "r²SCAN+U", "program": "dft", "energy_above_hull_meV_per_atom": 0, "magnetic_order": "antiferromagnetic"}, "notes_on_the_results": {"notes": ["The zone's boundary is listed only where a wave doubles the cell. The softest mode there has 36% of its kinetic energy on F, 32% on V and 24% on K, and moves the atoms mostly along a.", "The forces are those of its calculated antiferromagnetic order at 0 K."]}, "run_times": {"this_property": ["r²SCAN+U single point, 176 runs (spin-polarised): from 31 s (48 atoms, 32 k-points) to 5.8 min (96 atoms, 16 k-points) on 16 vCPUs, summing to 8.8 h.", "PBEsol+U single point, 3 runs (48 atoms, spin-polarised): from 7 s (18 k-points) to 76 s (72 k-points) on 16 vCPUs, summing to 1.9 min.", "PBEsol+U search for the lowest filling of the orbitals (48 atoms, 4 k-points, spin-polarised, light settings): 66 s on 4 vCPUs (Intel Xeon).", "PBEsol+U relaxation (48 atoms, 18 k-points, spin-polarised, 6 steps): 58 s on 16 vCPUs (Intel Xeon).", "PBEsol+U single point with band energies, 2 runs (48 atoms, 72 k-points, spin-polarised): 67 s (bands at 25 k-points) and 1.7 min (bands at 43 k-points) on 16 vCPUs (Intel Xeon).", "PBEsol+U DFPT permittivity and Born charges with their ground state (48 atoms, 24 k-points, further k-points of its own for the field's response, spin-polarised): 3.9 min on 16 vCPUs (Intel Xeon).", "phonopy, phonon spectrum and thermal properties from given force constants (48 atoms): 11 s on 4 vCPUs (AMD EPYC).", "phonopy, phonon density of states from given force constants (48 atoms): 4 s on 4 vCPUs (AMD EPYC).", "phonopy, phonon dispersion from given force constants (48 atoms): 3 s on 4 vCPUs (AMD EPYC).", "Together these used 143 vCPU-hours."]}}